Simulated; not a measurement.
{"film": "amorphous Ga–Zn oxide (Ga:Zn = 1:1)", "defect": "one H in an oxygen vacancy", "series": "Single H atoms in oxygen vacancies in amorphous Ga–Zn oxide (Ga:Zn = 1:1), from site to site", "method": "Plane-wave PAW DFT in our DFT code, at the one k-point (¼, ¼, ¼) and at the film's own fixed lattice. r²SCAN found the structures, with the middle of a smooth cutoff at 330 eV in the searches and then at 540 eV. HSE06, DD-PBE0 and HISS are single points at those structures, at 510 eV. DD-PBE0 has 1/ε∞ = 0.306 of exact exchange, by the film's calculated ε∞, and HISS is a double range-separated hybrid. An even number of electrons was relaxed without spin, and then tested for a lower magnetic state in r²SCAN, but in the hybrids only at saddles with a narrow gap. \"HSE06, relaxed\" is no single point, but has each structure converged again in HSE06. At each charge DFT relaxed starting structures about the site, and for a full shell that stayed there a learned potential proposed more. The lowest form at the site was taken, which needn't be the lowest in the cell. Where hops were searched, it then settled, step by step, into any lower minimum that it reaches with its electrons kept, either over less than 0.2 eV or, if that minimum is no hop away, by a way no higher than its lowest hop. Values are for the settled form unless they say otherwise. Only forms with the H on metal were searched, and a hydroxyl beside trapped electrons may lie lower. Further electrons count as the defect's if a metal within 4.2 Å of the H has a good share of them, so their trap may be a new bond beside it. Some starts at −1 moved metals or an O by 1 to 3 Å to make room for one, and how fast such a form arises is unknown. The learned potential followed up only the first round of those starts, and only where that gave a new or lower form. A formation energy has the Fermi level at the conduction edge, counts O from ½O₂ and H from ½H₂ at rest, and has Kumagai and Oba's correction for a charge's images. A level (q/q′) is the Fermi level at which those charges tie. Levels are counted from the same method's conduction edge in the perfect cell, with its atoms at rest, so a negative one is in the gap and a positive one in the band. That edge is at Γ, from a 2×2×2 mesh. Electrons that spread over more than a quarter of the atoms are the band's, and give no value. Atoms' shares and charges, lengths and harmonic wavenumbers are r²SCAN's. A free energy adds the ideal gas and three modes for each atom that comes or goes, and no other change in the film's vibrations or edges. To see whether the glass itself had relaxed, each full shell's form was undone, with any missing O put back in the best of up to 25 holes. A form one hop away wasn't, and may include such a gain. It's the end of one of the lowest few hops, and others may end lower. In, Ga and Zn count as bonded to O within 2.65, 2.35 and 2.5 Å, and to H within 2.45, 2.2 and 2.25. A bond to O is broken or made if it passes that by 0.15 Å on both sides. Coordinates are in Å from the O, the vacant site, the H or the middle of two H.", "film's_making": "The film is modelled by 8 cubic, periodic and stoichiometric cells of 162 atoms, with no surface and no hydrogen of their own. A learned potential cooled each from a melt, at 10 K/ps from 1,900 to 700 K, at no pressure. r²SCAN relaxed the cells to zero pressure, though a cube keeps a shear stress of about 1 GPa, and aged them: it put a vacancy (neutral, and +2) or a proton at each O, or a hydride beside each metal atom, relaxed, undid that and relaxed again, and kept any form that was over 0.04 eV lower with no O–O or metal–metal bond. A wider search can still find lower ones. A sputtered or ALD film isn't made so, and its structure may differ.", "known_errors": "At 34 sites r²SCAN's search was repeated with twice the effort and another seed. Of their 60 forms, 49 kept their energy within 0.05 eV. Seven came out lower, by up to 0.4 eV (about 30% of r²SCAN's gap), and four higher, by up to 0.75. Forms in five compositions were relaxed again in cells eight times as large, in r²SCAN at the lower cutoff and with no new search. Some bare vacancies then gave their electrons to the band, and fell by 0.4 to 1.5 eV (30% of r²SCAN's gap or more), so the small cell can hold forms that a film wouldn't. They were all three neutral ones whose filled level lay within 0.3 eV of the conduction edge, three of 13 from there to 0.7, and seven of nine at +1 within 0.6, but none of 13 deeper forms. With electrons kept at the defect, 39 levels moved by 0.05 eV (root mean square; 4% of that gap), and 81 formation energies by 0.06, but 20 others, in which more than five atoms move over 0.5 Å, by 0.18 (15%). At the same structures, 16 r²SCAN levels differed in VASP by 0.04 eV, and 40 formation energies by 0.07 (root mean squares; 3 and 5% of the gap). From each method's conduction edge, 29 levels lay on average 0.57 eV higher in r²SCAN than in the RPA with G₀W₀'s edge, and 0.40 higher in HSE06 (19 and 14% of G₀W₀'s gap). DD-PBE0's and HISS's differed from the RPA's by 2 and 5% of it (root mean squares), though their gaps are 17% wider. Those tests were made before starts that rearrange the film were added at −1. With about twice the starts, that form's energy then stayed within 0.05 eV at 11 of 16 sites, fell at two, by up to 0.7 eV (about half of r²SCAN's gap), and rose at three, by up to 0.5. In cells eight times as large, 20 forms with two electrons trapped beside one H were relaxed again too. Five of the nine whose filled level lay over r²SCAN's conduction edge or within 0.3 eV of it gave them to the band, but none of 11 deeper ones. With their electrons kept, their levels moved by 0.05 eV (root mean square; 3% of r²SCAN's gap). ", "lab_check": "We found no measured thermodynamic level or formation energy of this defect in an amorphous film, so those and their trends with composition are unchecked. In crystalline ZnO, r²SCAN makes H on an O site a shallow donor, as is observed. Five of hydrogen's harmonic wavenumbers in crystalline ZnO and In₂O₃ were 5.3% from measured ones in r²SCAN (root mean square, with the stretches' anharmonicity taken out), which just misses our bar of 5%. This defect's two were 8% low and 5% high. HSE06's gap of amorphous InGaZnO₄ is 21% under measured ones, and DD-PBE0's and HISS's are 8 to 9% over.", "cell": {"atoms": "Ga36 Zn36 O90", "side_Å": 12.53, "film's_density_g/cm³": 5.17}, "site": "cell 2, site 115 (Ga2Zn), an O that was chosen at random, apart from its cell's others", "that_O_in_the_perfect_film": {"its_metals_(and_how_many_O_each_has)": "Ga at 1.86 Å (4 O), Ga at 1.87 Å (4 O), Zn at 1.93 Å (4 O)", "Bader_charge_e": -1.33, "electron's_potential_energy_over_the_mean_at_O_eV": -0.34, "atoms_within_3.5_Å_xyz": "O 0.00 0.00 0.00; Ga 1.56 0.58 0.83; Ga 0.16 0.11 -1.86; Zn -1.25 -1.12 0.95; O 2.59 0.92 -0.58; O 1.06 1.97 1.95; O 2.14 -0.88 1.89; O -1.45 -0.36 -2.61; O 1.32 -1.17 -2.51; O -0.43 -2.84 1.45; O 0.60 1.68 -2.68; O -2.64 -1.86 -0.19; O -1.94 -0.26 2.60; Ga 1.43 -2.62 1.39; Zn -0.62 1.54 2.86"}, "cell's_gap_eV": {"r²SCAN": 1.89, "HSE06": 3.14, "DD-PBE0": 4.41, "HISS": 4.07, "HSE06, relaxed": 3.17}, "calculated_static_permittivity_in_the_correction": 10.8, "charges": [{"charge": "+1", "starting_structures": "29", "hydrogen_is": "H on metal", "hydrogen": [{"nearest_O_Å": 2.517, "its_metals": "Zn at 1.61 Å (3 O), Ga at 2.03 Å (4 O)", "Bader_charge_e": -0.47}], "from_the_chosen_site_Å": 0.8, "film's_change": {"furthest_move": "O by 1.06 Å", "move_over_0.5_Å": "3 O and 1 Zn", "bonds_broken": "3 Zn–O", "bonds_made": "2 Ga–O and 2 Zn–O"}, "atoms_within_3.5_Å_xyz": "H 0.00 0.00 0.00; Zn -1.06 -1.19 0.22; Ga 1.88 0.76 0.19; Zn -0.56 1.33 2.03; O 1.85 0.63 -1.59; O 0.95 2.16 1.06; O -1.89 -0.40 1.90; O 2.39 -0.80 1.12; Ga 0.54 0.16 -2.82; O -0.20 -2.83 0.81; Ga 1.63 -2.57 0.63; O -1.19 -0.31 -2.91; O -2.49 -1.98 -0.86", "H's_wavenumbers_cm⁻¹": [1643, 623, 580], "formation_energy_eV": {"r²SCAN": 3.45, "HSE06": 3.52, "DD-PBE0": 4.06, "HISS": 4.07, "HSE06, relaxed": 3.53}, "of_which_the_images'_correction_in_r²SCAN_eV": 0.11, "a_lower_form_one_hop_away": {"hop": "from H on metal to a hydroxyl", "barrier_in_r²SCAN_eV": 1.49, "formation_energy_eV": {"r²SCAN": 3.28, "HSE06": 3.34, "DD-PBE0": 3.93, "HISS": 4.05, "HSE06, relaxed": 3.35}}, "to_add_for_a_free_energy_eV": {"for its O, against 0.2 bar of O₂": {"100 °C": -0.39}, "for its H, against 0.05 bar of H₂": {"100 °C": 0.29}, "note": "Those two gases can't be in equilibrium together. In H₂, water sets a far lower potential for O, which wasn't calculated."}}, {"charge": "0", "starting_structures": "11, of which 5 gave electrons to the conduction band and 1 trapped their charge elsewhere in the film", "hydrogen_is": "H on metal", "hydrogen": [{"nearest_O_Å": 2.399, "its_metals": "Ga at 1.56 Å (3 O)", "Bader_charge_e": -0.4}], "trapped_electrons": {"of_the_highest_filled_level": "Ga with 3 O has 29% (and gains 0.50 e), Zn with 3 O has 16% (and gains 0.16 e)", "closest_of_those_metals": "Ga–Zn at 2.94 Å, against 3.17 in the perfect film"}, "from_the_chosen_site_Å": 0.91, "film's_change": {"furthest_move": "O by 2.53 Å", "move_over_0.5_Å": "2 O and 1 Zn", "bonds_broken": "1 Ga–O and 3 Zn–O", "bonds_made": "1 Ga–O and 3 Zn–O"}, "trapped_electrons'_Kohn–Sham_level_eV": {"r²SCAN": -1.12, "HSE06": -1.88, "DD-PBE0": -3.04, "HISS": -2.6, "HSE06, relaxed": -1.79}, "formation_energy_eV": {"r²SCAN": 5.05, "HSE06": 4.97, "DD-PBE0": 5.03, "HISS": 5.31, "HSE06, relaxed": 4.96}}, {"charge": "−1", "starting_structures": "66, of which 11 gave electrons to the conduction band and 3 trapped their charge elsewhere in the film", "hydrogen_is": "H on metal", "hydrogen": [{"nearest_O_Å": 2.536, "its_metals": "Zn at 1.65 Å (3 O), Zn at 1.70 Å (3 O)", "Bader_charge_e": -0.43}], "trapped_electrons": {"of_the_highest_filled_level": "Zn with 3 O has 21% (and gains 0.47 e), Ga with 3 O has 20% (and gains 0.72 e)", "closest_of_those_metals": "Zn–Ga at 2.43 Å, against 3.29 in the perfect film"}, "from_the_chosen_site_Å": 2.75, "film's_change": {"furthest_move": "O by 1.09 Å", "move_over_0.5_Å": "3 O, 1 Ga and 1 Zn", "bonds_broken": "2 Zn–O", "bonds_made": "2 Ga–O and 1 Zn–O"}, "atoms_within_3.5_Å_xyz": "H 0.00 0.00 0.00; Zn -0.32 -0.63 1.49; Zn 0.36 1.60 -0.45; O 1.79 -1.22 1.32; Ga 1.05 -2.32 -0.08; O -1.57 2.07 -0.24; O -2.34 -0.26 1.44; O 1.90 2.12 0.74; O 1.59 -1.76 -1.76; Ga 2.72 0.43 1.30; O 1.72 1.64 -2.00; Ga -2.46 1.60 1.29; O 0.01 -0.56 3.38; Zn 2.26 -0.13 -2.64", "H's_wavenumbers_cm⁻¹": [1594, 913, 732], "trapped_electrons'_Kohn–Sham_level_eV": {"r²SCAN": -0.96, "HSE06": -1.73, "DD-PBE0": -2.86, "HISS": -2.37, "HSE06, relaxed": -1.69}, "formation_energy_eV": {"r²SCAN": 4.34, "HSE06": 3.98, "DD-PBE0": 3.54, "HISS": 4.01, "HSE06, relaxed": 3.96}, "of_which_the_images'_correction_in_r²SCAN_eV": 0.13, "to_add_for_a_free_energy_eV": {"for its O, against 0.2 bar of O₂": {"100 °C": -0.39}, "for its H, against 0.05 bar of H₂": {"100 °C": 0.32}, "note": "Those two gases can't be in equilibrium together. In H₂, water sets a far lower potential for O, which wasn't calculated."}}], "level_(+1/−1)_from_the_conduction_edge_eV": {"r²SCAN": 0.45, "HSE06": 0.23, "DD-PBE0": -0.26, "HISS": -0.03, "HSE06, relaxed": 0.21}, "that_level_with_the_lower_forms_one_hop_away_eV": {"r²SCAN": 0.53, "HSE06": 0.32, "DD-PBE0": -0.19, "HISS": -0.02, "HSE06, relaxed": 0.3}, "stable_charge_at_the_conduction_edge,_before_any_hop": {"r²SCAN": "+1", "HSE06": "+1", "DD-PBE0": "−1", "HISS": "−1", "HSE06, relaxed": "+1"}, "those_methods_agree_on_it": false, "formation_energy_of_this_site's_vacancy_with_no_H,_before_any_settling_elsewhere,_by_charge_eV": {"+2": {"r²SCAN": 4.17, "HSE06": 4.47, "DD-PBE0": 5.54, "HISS": 5.42, "HSE06, relaxed": 4.49}, "0": {"r²SCAN": 3.38, "HSE06": 3.17, "DD-PBE0": 3.25, "HISS": 3.52, "HSE06, relaxed": 3.16}}, "energy_of_filling_it_from_H₂,_for_each_H,_with_electrons_at_the_conduction_edge_eV": {"from charge 0 to +1": {"r²SCAN": 0.07, "HSE06": 0.35, "DD-PBE0": 0.81, "HISS": 0.55, "HSE06, relaxed": 0.37}, "from charge +2 to +1": {"r²SCAN": -0.72, "HSE06": -0.95, "DD-PBE0": -1.48, "HISS": -1.35, "HSE06, relaxed": -0.96}}, "repeats": [{"method": "r²SCAN in VASP 6.6.1, with its usual PAW potentials (In_d, Ga_d, Zn, O and H), at 600 eV and at the same k-point and structures. Where a filled level lies within 0.5 eV of the conduction edge, the lower of a singlet and a triplet is taken. A charged cell's PBEsol start warns of BRMIX, as it begins from neutral atoms. The gases, the alignment, the gap and the edge are VASP's own, the last two from a run at Γ alone.", "cell's_gap_eV": 1.86, "formation_energy_by_charge_eV": {"+1": 3.55, "−1": 4.32}, "level_(+1/−1)_from_the_conduction_edge_eV": 0.39}], "note_on_the_runs": "A run of rough relaxations has up to four, with the time of all and the steps of the longest.", "run_times": ["rough r²SCAN relaxations of a search, in our DFT code, 53 runs (162 atoms): 99 to 1,863 s each on 4 vCPUs (AMD EPYC, Intel Xeon).", "relaxations with a learned potential, and not DFT, 3 runs (162 atoms): 5 to 7 s each on one shared H100.", "r²SCAN relaxation and single point, in our DFT code, 4 runs (162 atoms): 163 to 759 s each on 8 vCPUs (AMD EPYC, Intel Xeon).", "single points in HSE06, DD-PBE0, HISS, with the search for lower states, in our DFT code, 4 runs (162 atoms): 40 to 122 s each on one H100.", "HSE06 relaxation and single point, in our DFT code, 4 runs (162 atoms): 21 to 54 s each on one H100.", "r²SCAN force constants by finite differences, in our DFT code, 3 runs (162 atoms): 167 to 490 s each on 8 vCPUs (AMD EPYC, Intel Xeon).", "the molecule O₂ in each method, in our DFT code (2 atoms): 79 s on one H200.", "the molecule H₂ in each method, in our DFT code (2 atoms): 50 s on one H200.", "single points in r²SCAN, HSE06, DD-PBE0, HISS, with the search for lower states, in our DFT code (162 atoms): 104 s on one H100.", "single points in HSE06, with the search for lower states, in our DFT code (162 atoms): 36 s on one H100."]}